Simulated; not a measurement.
{"formula": "NaSr3TaO6", "space_group": "R-3c", "property": "surface energy and band edges", "of": {"face": "(1 1 -2 0)", "termination": "2 Sr, with 2 O at 0.09 Å beneath it as cut"}, "method": {"name": "r²SCAN on a slab, with HSE06 for the band edges that are marked so", "program": "dft", "known_error": "In our tests on ten faces, ionisation energies were on average 0.4 eV off in HSE06 and 0.8 in r²SCAN, and up to 1.1 and 1.7 too low (MgO), and seven faces' affinities 0.3 and 0.4 eV off on average, and up to 0.9 and 1.2; the surface energy is untested."}, "notes": ["The cut breaks 24.4 Sr–O (2.52 to 2.90 Å) bonds per nm², for the two new faces together.", "The slab is bare and stoichiometric. A learned potential (PET-OMat) chose its cut and starting positions, from which r²SCAN relaxed it, with its middle held. A reconstruction may have been missed.", "The values leave out spin–orbit coupling.", "The remaining notes are on the crystal's structure and ground state.", "In a wide-gap oxide of Ti, V, Nb, Ta, Mo or W, the gap in r²SCAN is typically 0 to 15% below the measured edge of absorption, by our tests."], "structure": {"cell": {"a": 9.789, "c": 11.582}, "sites": [["Na", "6a", 0, 0, 0.25], ["Sr", "18e", 0.3509, 0, 0.25], ["Ta", "6b", 0, 0, 0], ["O", "36f", 0.0257, 0.1789, 0.4006]], "relaxed_in": "r²SCAN", "starting_structure": "a calculated one from the Materials Project", "slab": {"atoms": 110, "thickness_A": 24.5, "surface_cell": {"a": 6.84, "b": 9.57, "gamma": 91.9}}}, "values": {"surface_energy_J_per_m2": 1.0, "ionisation_energy_eV": 3.92, "electron_affinity_eV": -0.48, "ionisation_energy_hse06_eV": 4.6, "electron_affinity_hse06_eV": -0.87, "tensile_surface_stress_averaged_over_directions_N_per_m": 0.6, "outer_atoms_move_out_from_slab_middle_A": {"Sr": -0.21}}, "ground_state": {"method": "r²SCAN", "program": "dft", "energy_above_hull_meV_per_atom": 0, "magnetic_order": "none"}, "notes_on_the_results": {"notes": ["The slab's lowest empty level lies 1.1 eV below the crystal's conduction band. It isn't counted as a state of the face, since it is bound by under 0.7 eV, if at all, and so probably spreads into the vacuum."]}, "run_times": {"this_property": ["The learned potential PET-OMat, first guess at the structure, which DFT may not use (22 atoms): 7 s on 4 vCPUs (AMD EPYC).", "The learned potential PET-OMat, screening and relaxations of candidate slabs, 3 runs (at most 128 atoms): from 86 s (1 face) to 6.4 min (12 faces) on 16 vCPUs (AMD EPYC), summing to 10 min.", "r²SCAN relaxation in a fixed cell, 5 runs (cell with vacuum): from 25 s (66 atoms, 6 k-points, 6 steps) to 76 s (88 atoms, 4 k-points, 11 steps) on 16 vCPUs, summing to 4.1 min.", "r²SCAN single point, 11 runs: from 13 s (44 atoms, 36 k-points) to 3.5 min (66 atoms, 64 k-points, cell with vacuum) on 16 vCPUs (AMD EPYC), summing to 8.7 min.", "r²SCAN single point, 3 runs (22 atoms): from 16 s (36 k-points) to 20 s (45 k-points) on 4 vCPUs (AMD EPYC), summing to 54 s.", "r²SCAN single point with band energies, 2 runs (110 atoms, 9 k-points, bands at 17 k-points, cell with vacuum): 98 s to 2.1 min each on 16 vCPUs (AMD EPYC).", "r²SCAN single point with band energies (22 atoms, 3×3×3 k-mesh, bands at 1 k-point): 10 s on 4 vCPUs (AMD EPYC).", "HSE06 single point with band energies (22 atoms, 3×3×3 k-mesh, bands at 2 k-points): 29 s on 16 vCPUs (AMD EPYC).", "HSE06 single point, 2 runs (66 atoms, 4 k-points, cell with vacuum): 76 s to 1.7 min each on 16 vCPUs (AMD EPYC).", "Together these used 8.2 vCPU-hours.", "These runs were for 4 cuts of its faces together."]}}